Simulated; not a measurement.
{"subject": "A step of wet etching: the Zr–O bond of Zr(OH)₃–OZr(OH)₃, attacked in water by H₂SO₄, with 3 further water molecules", "context": "The cluster is a free molecule that stands for one site of ZrO₂, with no lattice to hold it. A metal starts with at most four neighbours here, fewer than it has in many solids, and so may react far more easily than its film. Its levels include its uptake of water, which is taken to be fast, so they aren't like for like with a nonmetal's. It can take up only the case's own few waters, which it shares with any second metal, so it may still have too few. The etchant is met in hot sulfuric acid. Clusters and etchants are crossed systematically, so this needn't be a workable etch, and one step's rate isn't a film's etch rate.", "cluster_smiles": "[OH][Zr]([OH])([OH])[O:2][Zr:1]([OH])([OH])[OH]", "etchant_smiles": "[OH:3]S(O)(=O)=O", "numbered_atoms": "1 is the centre, 2 leaves it, and 3 or an atom like it attacks. Protons on N, O, S and halogens are free to move, so the names are of the starting forms.", "total_charge": 0, "method": {"search": "A learned potential (OrbMol-v2), with a correction for the solvent that we fitted to DFT, searched at random for the complexes, intermediates and saddles, with protons passing directly or by way of the other molecules. It kept only paths on which the named etchant breaks the named bond, though a water may bind the centre too, and which leave the cluster's other bonds whole. So an attack by another of the molecules, on another bond or on a capping group may be faster. It also left out structures with a further bridge to a metal, which can be much lower. Most of that search ran on a quicker network that we taught to copy the potential, which then refined the lowest. A second search tried more of the waters on each metal, and other ways of sharing them and their protons, at the minima and saddles of the likelier paths, and a third did so again at those that then seemed to decide the barrier. DFT converged those that seemed clearly lower, and ωB97M-V chose among them. B3LYP-D4 binds each of a metal's ligands about 10 kJ/mol more weakly than ωB97M-V. That, and its liking for H₃O⁺, were then allowed for in choosing those forms, the paths and the side wells. All structures are closed shells, so no path by way of radicals, or of the solid's own electrons and holes, was searched.", "structures_and_vibrations": "B3LYP-D4 in PySCF, in a C-PCM continuum of water with SMD's radii (but at least 2 Å for metals), then converged the lowest candidates, followed each saddle downhill to both its ends by relaxations in short steps, and gave the vibrations, by differences of its forces. Its basis is def2-SVP on H to F, and def2-TZVP on heavier atoms without the main groups' f functions, with diffuse functions on N, chalcogens and halogens. Every structure, vibration and energy here is from DFT or beyond. ", "energies": "Final energies are single points by PySCF, in the def2-TZVPD basis with density fitting, in SMD's continuum of water at 25 °C, with SMD18's radii for Br and I and at least 2 Å for each metal. Elements past Kr have def2's scalar-relativistic core potentials, and there is no other relativity, no spin–orbit coupling and no counterpoise correction. The second continuum is C-PCM, with 1.2 times the van der Waals radii (1.32 Å for H, and at least 2.4 Å for metals) and no surface tensions. The values in a vacuum are on the same structures. There most ions with two or more negative charges don't bind their last electrons, which only the basis holds in. CCSD(T) is a composite estimate of its basis limit in a vacuum, with ωB97M-V's solvation energy added: Hartree–Fock in quadruple zeta, MP2's correlation extrapolated from triple and quadruple zeta (both by PySCF), and Psi4's DLPNO-CCSD(T) less its local MP2 in triple zeta, with its normal cut-offs, but for a tight one on pairs and looser ones on triples. The bases are jun-cc-pV(n+d)Z for H, B to F and Al to Cl, cc-pwCVnZ for the d block, and aug-cc-pwCVnZ less its highest diffuse shell for the heavier p block, with core potentials from Cu on. The d block's outer cores and the heavier p block's d shells are correlated, and other cores are frozen. On 14 small reactions of ours, the local approximation was 0.014 eV (0.6% of their mean size) from canonical CCSD(T) on average, and at most 0.04 eV (3%), and bound every complex a little too weakly.", "charges_and_bond_orders": "Charges, Wiberg's bond orders (both in intrinsic atomic orbitals) and frontier levels are ωB97M-V's in SMD. Atoms are numbered by their lines in that point's own structure, and angles are in degrees.", "free_energies": "A free energy adds to each method's energy the zero-point and thermal terms of a rigid rotor and harmonic oscillator, with Grimme's free-rotor entropy for soft modes, at 1 mol/L. Each state is the lowest arrangement that was found for it, with no symmetry number or entropy of conformers, so values are for one bond. Changes of conformer and of hydrogen bonds, the moves of protons away from an intermediate's centre or within the reactants' and products' complexes, and a metal's uptake of water are all taken to be fast.", "barriers_and_rates": "The barrier is the largest rise in free energy along the path, from the separate reactants, their complex, or any intermediate that is reached before that rise's top. B3LYP-D4, with estimated thermal terms, judges which minima off the path are so reached. But where such a minimum seemed deep enough to raise the barrier, and its way in lay within about 30 kJ/mol of that top, ωB97M-V at 25 °C settles it for all methods. Every method's barrier is along the path that is lowest by ωB97M-V, which needn't be its own lowest. Rates are Eyring's, with no tunnelling or recrossing. The continuum is that of pure water at 25 °C at every temperature, which is a rough stand-in for a hot or concentrated bath, and its own entropy is counted in the energy. Bringing molecules together costs a gas's entropy here, so a barrier from the separate reactants probably grows too fast with temperature, by roughly 15 kJ/mol in 100 K, and these rates give no reliable activation energy."}, "known_errors": "These calculations missed their check against measurements, in every method. On 31 measured rates of molecules in water, ωB97M-V's barriers are 13 kJ/mol (17%) off on average, which is over a hundredfold in rate. It orders 49 of 53 clearly different pairs of molecules' rates rightly, but its differences are about as far off as the measured ones are large. Against 19 etch rates of Si, Ge and their compounds, each taken as one site's barrier, it's 27 kJ/mol (30%) off, and orders only 16 of 21 clear pairs rightly, so it doesn't predict selectivities. Its 22 activation energies are 30 kJ/mol (51%) too low on average. No molecule tested an oxidation, fluoride's attack on Si, or any bond of Si or Ge but Si–O, and nothing tested HfO₂, ZrO₂, a low-k film or any III–V compound but AlN. For metals, ωB97M-V's barriers are 15 kJ/mol (29%) too low on average for eight exchanges on dissolved Al and Ga. Against nine etch rates of metals' oxides they are 44 (54%) too low, and order only 8 of 14 clear pairs rightly. In our own tests, three new searches in place of the one, with an earlier and less thorough way of following them up, moved 102 barriers by 4 kJ/mol (6%) on average, 13 of them by over 10, and by at most 26. Converging and vibrating the structures again in a triple-zeta basis on every atom moved 21 smaller cases' barriers by 1.2 kJ/mol (1.4%) on average, and by at most 4. The forces leave out the grid's response. Adding it, on a finer grid, moved 34 structures' free energies by 0.3 kJ/mol on average (0.4% of a typical barrier), and by at most 3.", "separate_reactants": {"about": "The zero of every level is the cluster alone at 1 mol/L, and the etchant together with its waters at 1 mol/L, each in the continuum. That leaves out the coming together of HSO₄⁻ and H₃O⁺ from a dilute bath, whose free energy is +21 kJ/mol by ωB97M-V at 1 mol/L, from three waters round each. Its metal has taken up no more water there, so the other levels include any that it then binds.", "cluster": {"centre": "Zr6", "centre's_charge": 1.84, "centre's_neighbours": [{"atoms": "Zr6–O5", "group": "O(Zr), which leaves", "length_ang": 1.965, "bond_order": 0.93, "charge": -0.84, "hydrogen_bonds_accepted": 0}, {"atoms": "Zr6–O7", "group": "OH", "length_ang": 2.01, "bond_order": 0.8, "charge": -0.86, "hydrogen_bonds_accepted": 1, "angle_from_the_leaving_atom": 103}, {"atoms": "Zr6–O8", "group": "OH", "length_ang": 1.994, "bond_order": 0.86, "charge": -0.87, "hydrogen_bonds_accepted": 0, "angle_from_the_leaving_atom": 111}, {"atoms": "Zr6–O9", "group": "OH", "length_ang": 1.986, "bond_order": 0.89, "charge": -0.86, "hydrogen_bonds_accepted": 0, "angle_from_the_leaving_atom": 114}], "highest_filled_eV": -10.892, "lowest_empty_eV": 0.507}, "etchant_with_its_waters": {"molecules": "HSO₄⁻ + H₃O⁺ + 2 H₂O", "highest_filled_eV": -10.471, "imaginary_modes_counted_as_real_per_cm": ["7i"]}}, "mechanism": "binding first: the metal takes a new group, beside its waters or in place of one, and the bond breaks afterwards", "lowest_path_found": [{"point": "the reactants' complex", "molecules": "Zr₂H₁₄O₁₀²⁺ + SO₄²⁻", "free_energy_at_25_C_kJ_per_mol": {"ωB97M-V": -120.9, "PBE0-D3(BJ)": -100.2, "r²SCAN-D4": -111.4, "LC-ωPBE-D3(BJ)": -120.9, "ωB97M-V in C-PCM": -143.5}, "energy_without_thermal_terms_by_ωB97M-V_kJ_per_mol": -201.3, "centre": "Zr6", "centre's_charge": 1.83, "centre's_neighbours": [{"atoms": "Zr6–O5", "group": "OH(Zr), which leaves", "length_ang": 2.1, "bond_order": 0.57, "charge": -0.81, "hydrogen_bonds_accepted": 0}, {"atoms": "Zr6–O7", "group": "OH₂", "length_ang": 2.221, "bond_order": 0.4, "charge": -0.71, "hydrogen_bonds_accepted": 0, "angle_from_the_leaving_atom": 79}, {"atoms": "Zr6–O8", "group": "OH", "length_ang": 1.995, "bond_order": 0.83, "charge": -0.81, "hydrogen_bonds_accepted": 1, "angle_from_the_leaving_atom": 97}, {"atoms": "Zr6–O9", "group": "OH", "length_ang": 1.971, "bond_order": 0.96, "charge": -0.81, "hydrogen_bonds_accepted": 0, "angle_from_the_leaving_atom": 153}, {"atoms": "Zr6–O15", "group": "OH", "length_ang": 2.039, "bond_order": 0.72, "charge": -0.83, "hydrogen_bonds_accepted": 1, "angle_from_the_leaving_atom": 86}]}, {"point": "saddle 1", "what": "Between the two ends of its descents, Zr6–O10 forms.", "unstable_mode_per_cm": "75i", "that_mode_mostly_changes": ["Zr6–O10"], "free_energy_at_25_C_kJ_per_mol": {"ωB97M-V": -107.6, "PBE0-D3(BJ)": -85.2, "r²SCAN-D4": -98.8, "LC-ωPBE-D3(BJ)": -103.9, "ωB97M-V in C-PCM": -135.4}, "energy_without_thermal_terms_by_ωB97M-V_kJ_per_mol": -193.2, "centre": "Zr6", "centre's_charge": 1.78, "centre's_neighbours": [{"atoms": "Zr6–O5", "group": "O(Zr), which leaves", "length_ang": 1.933, "bond_order": 1.04, "charge": -0.79, "hydrogen_bonds_accepted": 0}, {"atoms": "Zr6–O7", "group": "OH₂", "length_ang": 2.248, "bond_order": 0.36, "charge": -0.73, "hydrogen_bonds_accepted": 0, "angle_from_the_leaving_atom": 96}, {"atoms": "Zr6–O8", "group": "OH", "length_ang": 1.969, "bond_order": 0.95, "charge": -0.82, "hydrogen_bonds_accepted": 0, "angle_from_the_leaving_atom": 109}, {"atoms": "Zr6–O9", "group": "OH", "length_ang": 2.039, "bond_order": 0.74, "charge": -0.83, "hydrogen_bonds_accepted": 1, "angle_from_the_leaving_atom": 93}, {"atoms": "Zr6–O10", "group": "O(S)", "length_ang": 2.998, "bond_order": 0.08, "charge": -0.99, "hydrogen_bonds_accepted": 2, "angle_from_the_leaving_atom": 81}, {"atoms": "Zr6–O15", "group": "OH₂", "length_ang": 2.285, "bond_order": 0.33, "charge": -0.72, "hydrogen_bonds_accepted": 0, "angle_from_the_leaving_atom": 137}]}, {"point": "intermediate 1", "what": "an intermediate with the bond whole, and a new group other than water on the metal", "molecules": "Zr₂H₁₄SO₁₄", "free_energy_at_25_C_kJ_per_mol": {"ωB97M-V": -161.7, "PBE0-D3(BJ)": -130.0, "r²SCAN-D4": -147.7, "LC-ωPBE-D3(BJ)": -154.8, "ωB97M-V in C-PCM": -205.1}, "energy_without_thermal_terms_by_ωB97M-V_kJ_per_mol": -243.0, "centre": "Zr6", "centre's_charge": 1.71, "centre's_neighbours": [{"atoms": "Zr6–O5", "group": "O(Zr), which leaves", "length_ang": 1.973, "bond_order": 0.94, "charge": -0.8, "hydrogen_bonds_accepted": 0}, {"atoms": "Zr6–O7", "group": "OH₂", "length_ang": 2.309, "bond_order": 0.33, "charge": -0.72, "hydrogen_bonds_accepted": 0, "angle_from_the_leaving_atom": 96}, {"atoms": "Zr6–O8", "group": "OH", "length_ang": 1.986, "bond_order": 0.9, "charge": -0.84, "hydrogen_bonds_accepted": 0, "angle_from_the_leaving_atom": 104}, {"atoms": "Zr6–O9", "group": "OH", "length_ang": 2.042, "bond_order": 0.74, "charge": -0.83, "hydrogen_bonds_accepted": 1, "angle_from_the_leaving_atom": 92}, {"atoms": "Zr6–O10", "group": "O(S)", "length_ang": 2.221, "bond_order": 0.42, "charge": -0.94, "hydrogen_bonds_accepted": 1, "angle_from_the_leaving_atom": 91}, {"atoms": "Zr6–O15", "group": "OH₂", "length_ang": 2.37, "bond_order": 0.27, "charge": -0.73, "hydrogen_bonds_accepted": 0, "angle_from_the_leaving_atom": 168}]}, {"point": "saddle 2", "what": "Between the two ends of its descents, H31 moves from O13 to O5.", "unstable_mode_per_cm": "815i", "that_mode_mostly_changes": ["O5–H31", "O13–H31"], "free_energy_at_25_C_kJ_per_mol": {"ωB97M-V": -123.4, "PBE0-D3(BJ)": -93.2, "r²SCAN-D4": -115.5, "LC-ωPBE-D3(BJ)": -118.9, "ωB97M-V in C-PCM": -162.5}, "energy_without_thermal_terms_by_ωB97M-V_kJ_per_mol": -197.7, "centre": "Zr6", "centre's_charge": 1.72, "centre's_neighbours": [{"atoms": "Zr6–O5", "group": "O(Zr), which leaves", "length_ang": 2.084, "bond_order": 0.66, "charge": -0.83, "hydrogen_bonds_accepted": 1}, {"atoms": "Zr6–O7", "group": "OH", "length_ang": 2.049, "bond_order": 0.73, "charge": -0.84, "hydrogen_bonds_accepted": 1, "angle_from_the_leaving_atom": 92}, {"atoms": "Zr6–O9", "group": "OH", "length_ang": 1.995, "bond_order": 0.89, "charge": -0.84, "hydrogen_bonds_accepted": 0, "angle_from_the_leaving_atom": 103}, {"atoms": "Zr6–O10", "group": "O(S)", "length_ang": 2.334, "bond_order": 0.33, "charge": -0.97, "hydrogen_bonds_accepted": 0, "angle_from_the_leaving_atom": 80}, {"atoms": "Zr6–O15", "group": "OH", "length_ang": 2.066, "bond_order": 0.67, "charge": -0.84, "hydrogen_bonds_accepted": 1, "angle_from_the_leaving_atom": 96}, {"atoms": "Zr6–O17", "group": "OH₂", "length_ang": 2.331, "bond_order": 0.31, "charge": -0.69, "hydrogen_bonds_accepted": 0, "angle_from_the_leaving_atom": 164}], "other_changing_bonds": [{"atoms": "O5–H31", "length_ang": 1.275, "bond_order": 0.34}, {"atoms": "O13–H31", "length_ang": 1.163, "bond_order": 0.47}]}, {"point": "intermediate 2", "what": "an intermediate with the bond whole, and a new group other than water on the metal", "molecules": "Zr₂H₁₄SO₁₄", "free_energy_at_25_C_kJ_per_mol": {"ωB97M-V": -161.5, "PBE0-D3(BJ)": -127.8, "r²SCAN-D4": -143.9, "LC-ωPBE-D3(BJ)": -157.2, "ωB97M-V in C-PCM": -208.3}, "energy_without_thermal_terms_by_ωB97M-V_kJ_per_mol": -244.6, "centre": "Zr6", "centre's_charge": 1.76, "centre's_neighbours": [{"atoms": "Zr6–O5", "group": "OH(Zr), which leaves", "length_ang": 2.153, "bond_order": 0.49, "charge": -0.82, "hydrogen_bonds_accepted": 0}, {"atoms": "Zr6–O7", "group": "OH₂", "length_ang": 2.359, "bond_order": 0.28, "charge": -0.72, "hydrogen_bonds_accepted": 0, "angle_from_the_leaving_atom": 78}, {"atoms": "Zr6–O8", "group": "OH", "length_ang": 1.96, "bond_order": 0.99, "charge": -0.79, "hydrogen_bonds_accepted": 0, "angle_from_the_leaving_atom": 158}, {"atoms": "Zr6–O9", "group": "OH", "length_ang": 2.007, "bond_order": 0.81, "charge": -0.8, "hydrogen_bonds_accepted": 1, "angle_from_the_leaving_atom": 98}, {"atoms": "Zr6–O10", "group": "O(S)", "length_ang": 2.113, "bond_order": 0.57, "charge": -0.92, "hydrogen_bonds_accepted": 0, "angle_from_the_leaving_atom": 84}, {"atoms": "Zr6–O15", "group": "OH₂", "length_ang": 2.223, "bond_order": 0.39, "charge": -0.72, "hydrogen_bonds_accepted": 0, "angle_from_the_leaving_atom": 78}]}, {"point": "saddle 3", "what": "Between the two ends of its descents, H31 moves from O13 to O5.", "unstable_mode_per_cm": "614i", "that_mode_mostly_changes": ["O5–H31", "O13–H31"], "free_energy_at_25_C_kJ_per_mol": {"ωB97M-V": -128.7, "PBE0-D3(BJ)": -102.3, "r²SCAN-D4": -120.8, "LC-ωPBE-D3(BJ)": -127.9, "ωB97M-V in C-PCM": -171.6}, "energy_without_thermal_terms_by_ωB97M-V_kJ_per_mol": -198.1, "note": "By ωB97M-V, with the thermal terms, it lies under a neighbouring minimum, and so is no barrier from that side.", "centre": "Zr6", "centre's_charge": 1.72, "centre's_neighbours": [{"atoms": "Zr6–O5", "group": "OH(Zr), which leaves", "length_ang": 2.362, "bond_order": 0.28, "charge": -0.77, "hydrogen_bonds_accepted": 1}, {"atoms": "Zr6–O7", "group": "OH", "length_ang": 2.046, "bond_order": 0.7, "charge": -0.83, "hydrogen_bonds_accepted": 1, "angle_from_the_leaving_atom": 87}, {"atoms": "Zr6–O8", "group": "OH₂", "length_ang": 2.263, "bond_order": 0.36, "charge": -0.73, "hydrogen_bonds_accepted": 0, "angle_from_the_leaving_atom": 79}, {"atoms": "Zr6–O9", "group": "OH", "length_ang": 1.98, "bond_order": 0.92, "charge": -0.83, "hydrogen_bonds_accepted": 0, "angle_from_the_leaving_atom": 86}, {"atoms": "Zr6–O10", "group": "O(S)", "length_ang": 2.222, "bond_order": 0.41, "charge": -0.95, "hydrogen_bonds_accepted": 0, "angle_from_the_leaving_atom": 78}, {"atoms": "Zr6–O15", "group": "OH", "length_ang": 1.976, "bond_order": 0.94, "charge": -0.82, "hydrogen_bonds_accepted": 0, "angle_from_the_leaving_atom": 168}], "other_changing_bonds": [{"atoms": "O5–H31", "length_ang": 1.267, "bond_order": 0.35}, {"atoms": "O13–H31", "length_ang": 1.161, "bond_order": 0.47}]}, {"point": "intermediate 3", "what": "an intermediate with the bond whole, and a new group other than water on the metal", "molecules": "Zr₂H₁₄SO₁₄", "free_energy_at_25_C_kJ_per_mol": {"ωB97M-V": -126.1, "PBE0-D3(BJ)": -99.8, "r²SCAN-D4": -116.6, "LC-ωPBE-D3(BJ)": -123.6, "ωB97M-V in C-PCM": -149.9}, "energy_without_thermal_terms_by_ωB97M-V_kJ_per_mol": -211.9, "centre": "Zr6", "centre's_charge": 1.73, "centre's_neighbours": [{"atoms": "Zr6–O5", "group": "OH₂(Zr), which leaves", "length_ang": 2.517, "bond_order": 0.18, "charge": -0.68, "hydrogen_bonds_accepted": 0}, {"atoms": "Zr6–O7", "group": "OH", "length_ang": 2.057, "bond_order": 0.68, "charge": -0.84, "hydrogen_bonds_accepted": 1, "angle_from_the_leaving_atom": 83}, {"atoms": "Zr6–O8", "group": "OH₂", "length_ang": 2.243, "bond_order": 0.37, "charge": -0.73, "hydrogen_bonds_accepted": 0, "angle_from_the_leaving_atom": 79}, {"atoms": "Zr6–O9", "group": "OH", "length_ang": 1.981, "bond_order": 0.92, "charge": -0.83, "hydrogen_bonds_accepted": 0, "angle_from_the_leaving_atom": 82}, {"atoms": "Zr6–O10", "group": "O(S)", "length_ang": 2.16, "bond_order": 0.49, "charge": -0.95, "hydrogen_bonds_accepted": 0, "angle_from_the_leaving_atom": 77}, {"atoms": "Zr6–O15", "group": "OH", "length_ang": 1.973, "bond_order": 0.95, "charge": -0.82, "hydrogen_bonds_accepted": 0, "angle_from_the_leaving_atom": 174}]}, {"point": "saddle 4", "what": "Between the two ends of its descents, Zr6–O5 breaks.", "unstable_mode_per_cm": "73i", "that_mode_mostly_changes": ["O5–Zr6"], "free_energy_at_25_C_kJ_per_mol": {"ωB97M-V": -110.5, "PBE0-D3(BJ)": -85.1, "r²SCAN-D4": -98.5, "LC-ωPBE-D3(BJ)": -108.3, "ωB97M-V in C-PCM": -139.9}, "energy_without_thermal_terms_by_ωB97M-V_kJ_per_mol": -188.3, "centre": "Zr6", "centre's_charge": 1.81, "centre's_neighbours": [{"atoms": "Zr6–O5", "group": "OH₂(Zr), which leaves", "length_ang": 3.048, "bond_order": 0.05, "charge": -0.69, "hydrogen_bonds_accepted": 0}, {"atoms": "Zr6–O7", "group": "OH", "length_ang": 2.023, "bond_order": 0.76, "charge": -0.82, "hydrogen_bonds_accepted": 1, "angle_from_the_leaving_atom": 81}, {"atoms": "Zr6–O8", "group": "OH₂", "length_ang": 2.275, "bond_order": 0.34, "charge": -0.71, "hydrogen_bonds_accepted": 0, "angle_from_the_leaving_atom": 71}, {"atoms": "Zr6–O9", "group": "OH", "length_ang": 2.018, "bond_order": 0.78, "charge": -0.85, "hydrogen_bonds_accepted": 1, "angle_from_the_leaving_atom": 61}, {"atoms": "Zr6–O10", "group": "O(S)", "length_ang": 2.102, "bond_order": 0.57, "charge": -0.93, "hydrogen_bonds_accepted": 0, "angle_from_the_leaving_atom": 83}, {"atoms": "Zr6–O15", "group": "OH", "length_ang": 1.957, "bond_order": 0.98, "charge": -0.8, "hydrogen_bonds_accepted": 0, "angle_from_the_leaving_atom": 166}]}, {"point": "the products' complex", "molecules": "ZrH₇SO₉⁻ + ZrH₇O₅⁺", "free_energy_at_25_C_kJ_per_mol": {"ωB97M-V": -116.5, "PBE0-D3(BJ)": -95.4, "r²SCAN-D4": -107.8, "LC-ωPBE-D3(BJ)": -116.1, "ωB97M-V in C-PCM": -149.3}, "energy_without_thermal_terms_by_ωB97M-V_kJ_per_mol": -196.0, "centre": "Zr6", "centre's_charge": 1.75, "centre's_neighbours": [{"atoms": "Zr6–O5", "group": "OH(Zr), which leaves", "length_ang": 5.163, "bond_order": 0, "charge": -0.86, "hydrogen_bonds_accepted": 0}, {"atoms": "Zr6–O3", "group": "OH₂", "length_ang": 2.313, "bond_order": 0.31, "charge": -0.72, "hydrogen_bonds_accepted": 0}, {"atoms": "Zr6–O7", "group": "OH", "length_ang": 2.028, "bond_order": 0.76, "charge": -0.8, "hydrogen_bonds_accepted": 1}, {"atoms": "Zr6–O8", "group": "OH", "length_ang": 1.976, "bond_order": 0.94, "charge": -0.82, "hydrogen_bonds_accepted": 0}, {"atoms": "Zr6–O9", "group": "OH₂", "length_ang": 2.296, "bond_order": 0.33, "charge": -0.71, "hydrogen_bonds_accepted": 0}, {"atoms": "Zr6–O12", "group": "O(S)", "length_ang": 2.155, "bond_order": 0.49, "charge": -0.93, "hydrogen_bonds_accepted": 0}, {"atoms": "Zr6–O15", "group": "OH", "length_ang": 2.035, "bond_order": 0.74, "charge": -0.81, "hydrogen_bonds_accepted": 1}]}], "barrier": {"at_25_C_kJ_per_mol": {"ωB97M-V": 51.2, "PBE0-D3(BJ)": 44.9, "r²SCAN-D4": 49.1, "LC-ωPBE-D3(BJ)": 48.9, "ωB97M-V in C-PCM": 68.4}, "range_over_the_methods_kJ_per_mol": 23.5, "that_range_as_percent_of_ωB97M-V's_barrier": 46, "by_ωB97M-V_it_runs": "from intermediate 1 to saddle 4", "its_parts_by_ωB97M-V_kJ_per_mol": {"energy_in_a_vacuum": 28.3, "the_continuum": 26.4, "zero_point_energy": -5.8, "thermal_enthalpy": -1.6, "minus_T_times_entropy": 3.9}, "the_same_rise_by_the_structures'_B3LYP-D4_kJ_per_mol": 50.2}, "rates": [{"celsius": 25, "barrier_by_ωB97M-V_kJ_per_mol": 51.2, "log10_of_the_rate_per_second_with_1_mol_per_L_of_etchant_with_its_parts_together": {"ωB97M-V": 3.8, "PBE0-D3(BJ)": 4.9, "r²SCAN-D4": 4.2, "LC-ωPBE-D3(BJ)": 4.2, "ωB97M-V in C-PCM": 0.8}}, {"celsius": 80, "barrier_by_ωB97M-V_kJ_per_mol": 52.1, "log10_of_the_rate_per_second_with_1_mol_per_L_of_etchant_with_its_parts_together": {"ωB97M-V": 5.2, "PBE0-D3(BJ)": 6.1, "r²SCAN-D4": 5.5, "LC-ωPBE-D3(BJ)": 5.6, "ωB97M-V in C-PCM": 2.7}}, {"celsius": 160, "barrier_by_ωB97M-V_kJ_per_mol": 53.4, "log10_of_the_rate_per_second_with_1_mol_per_L_of_etchant_with_its_parts_together": {"ωB97M-V": 6.5, "PBE0-D3(BJ)": 7.3, "r²SCAN-D4": 6.8, "LC-ωPBE-D3(BJ)": 7.0, "ωB97M-V in C-PCM": 4.7}}], "another_path": {"mechanism": "binding first: the metal takes a new group, beside its waters or in place of one, and the bond breaks afterwards", "points": ["the reactants' complex", {"point": "saddle 5", "what": "Between the two ends of its descents, Zr6–O13 forms.", "unstable_mode_per_cm": "75i", "that_mode_mostly_changes": ["Zr6–O13"], "free_energy_at_25_C_kJ_per_mol": {"ωB97M-V": -95.7, "PBE0-D3(BJ)": -69.8, "r²SCAN-D4": -83.5, "LC-ωPBE-D3(BJ)": -93.6, "ωB97M-V in C-PCM": -119.2}, "energy_without_thermal_terms_by_ωB97M-V_kJ_per_mol": -186.8, "centre": "Zr6", "centre's_charge": 1.79, "centre's_neighbours": [{"atoms": "Zr6–O5", "group": "OH(Zr), which leaves", "length_ang": 2.131, "bond_order": 0.51, "charge": -0.81, "hydrogen_bonds_accepted": 0}, {"atoms": "Zr6–O7", "group": "OH₂", "length_ang": 2.307, "bond_order": 0.31, "charge": -0.71, "hydrogen_bonds_accepted": 0, "angle_from_the_leaving_atom": 83}, {"atoms": "Zr6–O8", "group": "OH", "length_ang": 1.958, "bond_order": 0.98, "charge": -0.84, "hydrogen_bonds_accepted": 0, "angle_from_the_leaving_atom": 141}, {"atoms": "Zr6–O9", "group": "OH", "length_ang": 2.079, "bond_order": 0.64, "charge": -0.83, "hydrogen_bonds_accepted": 2, "angle_from_the_leaving_atom": 83}, {"atoms": "Zr6–O13", "group": "O(S)", "length_ang": 2.953, "bond_order": 0.09, "charge": -0.98, "hydrogen_bonds_accepted": 2, "angle_from_the_leaving_atom": 70}, {"atoms": "Zr6–O15", "group": "OH", "length_ang": 1.967, "bond_order": 0.96, "charge": -0.81, "hydrogen_bonds_accepted": 0, "angle_from_the_leaving_atom": 109}], "other_imaginary_modes_counted_as_real_per_cm": ["11i"]}, "intermediate 2", "saddle 3", "intermediate 3", "saddle 4", "the products' complex"], "barrier_at_25_C_kJ_per_mol": {"ωB97M-V": 51.2, "PBE0-D3(BJ)": 44.9, "r²SCAN-D4": 49.1, "LC-ωPBE-D3(BJ)": 48.9, "ωB97M-V in C-PCM": 68.4}}, "other_minima": [{"point": "intermediate 4", "what": "an intermediate with the bond whole, and a new group other than water on the metal", "molecules": "Zr₂H₁₄SO₁₄", "free_energy_at_25_C_kJ_per_mol": {"ωB97M-V": -161.6, "PBE0-D3(BJ)": -122.3, "r²SCAN-D4": -144.4, "LC-ωPBE-D3(BJ)": -151.4, "ωB97M-V in C-PCM": -207.3}, "energy_without_thermal_terms_by_ωB97M-V_kJ_per_mol": -249.9, "centre": "Zr6", "centre's_charge": 1.69, "centre's_neighbours": [{"atoms": "Zr6–O5", "group": "O(Zr), which leaves", "length_ang": 2.002, "bond_order": 0.82, "charge": -0.79, "hydrogen_bonds_accepted": 0}, {"atoms": "Zr6–O7", "group": "OH₂", "length_ang": 2.341, "bond_order": 0.31, "charge": -0.71, "hydrogen_bonds_accepted": 0, "angle_from_the_leaving_atom": 80}, {"atoms": "Zr6–O8", "group": "OH", "length_ang": 2.034, "bond_order": 0.79, "charge": -0.88, "hydrogen_bonds_accepted": 0, "angle_from_the_leaving_atom": 108}, {"atoms": "Zr6–O9", "group": "OH", "length_ang": 2.09, "bond_order": 0.63, "charge": -0.86, "hydrogen_bonds_accepted": 1, "angle_from_the_leaving_atom": 101}, {"atoms": "Zr6–O10", "group": "O(S)", "length_ang": 2.301, "bond_order": 0.35, "charge": -0.97, "hydrogen_bonds_accepted": 0, "angle_from_the_leaving_atom": 87}, {"atoms": "Zr6–O13", "group": "O(S)", "length_ang": 2.287, "bond_order": 0.38, "charge": -0.97, "hydrogen_bonds_accepted": 0, "angle_from_the_leaving_atom": 84}, {"atoms": "Zr6–O16", "group": "OH₂", "length_ang": 2.354, "bond_order": 0.28, "charge": -0.7, "hydrogen_bonds_accepted": 0, "angle_from_the_leaving_atom": 164}]}], "ways_into_side_wells": [{"from": "intermediate 1", "to": "intermediate 4", "point": "saddle 6", "what": "Between the two ends of its descents, Zr6–O10 forms.", "unstable_mode_per_cm": "63i", "that_mode_mostly_changes": ["Zr6–O10"], "free_energy_at_25_C_kJ_per_mol": {"ωB97M-V": -129.8, "PBE0-D3(BJ)": -95.1, "r²SCAN-D4": -114.2, "LC-ωPBE-D3(BJ)": -121.5, "ωB97M-V in C-PCM": -166.1}, "energy_without_thermal_terms_by_ωB97M-V_kJ_per_mol": -219.6, "centre": "Zr6", "centre's_charge": 1.72, "centre's_neighbours": [{"atoms": "Zr6–O5", "group": "O(Zr), which leaves", "length_ang": 1.965, "bond_order": 0.93, "charge": -0.79, "hydrogen_bonds_accepted": 0}, {"atoms": "Zr6–O7", "group": "OH₂", "length_ang": 2.323, "bond_order": 0.31, "charge": -0.69, "hydrogen_bonds_accepted": 0, "angle_from_the_leaving_atom": 117}, {"atoms": "Zr6–O8", "group": "OH", "length_ang": 2.025, "bond_order": 0.81, "charge": -0.88, "hydrogen_bonds_accepted": 0, "angle_from_the_leaving_atom": 99}, {"atoms": "Zr6–O9", "group": "OH", "length_ang": 2.044, "bond_order": 0.73, "charge": -0.83, "hydrogen_bonds_accepted": 1, "angle_from_the_leaving_atom": 90}, {"atoms": "Zr6–O10", "group": "O(S)", "length_ang": 3.052, "bond_order": 0.07, "charge": -1.01, "hydrogen_bonds_accepted": 1, "angle_from_the_leaving_atom": 83}, {"atoms": "Zr6–O13", "group": "O(S)", "length_ang": 2.219, "bond_order": 0.43, "charge": -0.96, "hydrogen_bonds_accepted": 0, "angle_from_the_leaving_atom": 88}, {"atoms": "Zr6–O16", "group": "OH₂", "length_ang": 2.328, "bond_order": 0.29, "charge": -0.7, "hydrogen_bonds_accepted": 0, "angle_from_the_leaving_atom": 157}]}], "net_reaction": {"about": "That bond's reaction with the neutral reagent, between separate molecules in the continuum with no explicit water, each at 1 mol/L but for water, which is pure. The form of O=S(=O)(O)[O][Zr]([OH])([OH])[OH] that is used has O(S) and OH₂(Zr) in place of the named form's OH(S) and OH(Zr), since none was found that is clearly lower by ωB97M-V. Against eight measured equilibria, ωB97M-V's net reactions are 28 kJ/mol (109%) too favourable for the four in which HF replaces a borate's OH, and 6 (47%) off on average for the rest.", "smiles": "O=S(=O)(O)O + [OH][Zr]([OH])([OH])[O][Zr]([OH])([OH])[OH] >> O=S(=O)(O)[O][Zr]([OH])([OH])[OH] + [OH][Zr]([OH])([OH])[OH]", "free_energy_at_25_C_kJ_per_mol": {"ωB97M-V": -33.4, "PBE0-D3(BJ)": -32.2, "r²SCAN-D4": -27.6, "LC-ωPBE-D3(BJ)": -38.9, "CCSD(T)": -26.8, "ωB97M-V in C-PCM": 5.6}, "energy_without_thermal_terms_by_ωB97M-V_kJ_per_mol": -26.9}, "other_saddles_or_held_points": {"about": "These are the structures' own B3LYP-D4 energies, with no thermal terms, above the reactants' complex. None is on the paths above.", "list": [{"between": ["the products' complex", "intermediate 2"], "is_a_saddle": true, "energy_kJ_per_mol": 25.1, "changing_bonds_ang": ["O–Zr 3.09"]}]}, "starts_in_the_search": 7910, "series": ["M(OH)₃–OM(OH)₃, in which what changes is the element M", "Zr(OH)₃–OZr(OH)₃ with each etchant"], "structures_ang": {"the separate cluster": ["O -2.193 0.197 0.410", "Zr -0.830 1.626 0.613", "O -0.705 2.315 2.484", "O -1.152 3.175 -0.607", "O 0.803 0.642 0.095", "Zr 1.154 -1.198 -0.498", "O -0.678 -2.026 -0.481", "O 2.355 -2.143 0.782", "O 2.017 -1.304 -2.283", "H -1.859 -0.671 0.086", "H -0.730 1.782 3.292", "H -1.416 3.128 -1.537", "H -1.011 -2.685 -1.108", "H 2.250 -2.194 1.743", "H 1.997 -0.644 -2.992"], "the reactants' complex": ["O 0.206 -3.901 -0.005", "Zr -0.076 -1.982 -0.284", "O -1.997 -1.677 0.780", "O -1.142 -1.954 -1.950", "O 0.092 0.185 -0.386", "Zr 1.488 1.556 0.378", "O -0.319 2.840 0.240", "O 1.585 0.811 2.226", "O 2.431 3.286 0.362", "O -3.656 -0.054 -0.333", "S -3.202 1.141 -1.110", "O -2.788 2.211 -0.150", "O -2.006 0.759 -1.927", "O -4.288 1.617 -1.974", "O 2.891 0.521 -0.680", "O 0.709 -1.648 1.837", "O 1.979 -1.830 -1.070", "H 0.715 -4.643 0.343", "H -1.965 -1.483 1.730", "H -1.609 -1.127 -2.191", "H -1.285 2.575 0.072", "H 2.181 1.070 2.945", "H 2.393 4.167 -0.034", "H 1.285 -2.330 2.214", "H -0.261 3.807 0.254", "H -0.646 0.503 -0.979", "H 3.783 0.828 -0.897", "H 2.618 -2.541 -0.911", "H 1.077 -0.758 2.112", "H -2.653 -1.019 0.355", "H 2.458 -0.931 -0.967"], "saddle 1": ["O -3.646 0.824 0.956", "Zr -1.915 0.755 0.006", "O -3.119 1.424 -1.865", "O -1.161 2.550 0.381", "O -0.730 -0.320 1.215", "Zr 0.746 -1.563 1.123", "O 2.149 -0.362 2.406", "O 0.532 -2.899 2.554", "O -0.046 -2.536 -0.485", "O 1.935 0.702 -0.441", "S 2.536 2.032 -0.014", "O 3.705 2.328 -0.849", "O 2.937 1.883 1.417", "O 1.499 3.077 -0.151", "O 2.719 -1.725 -0.021", "O -2.306 -1.312 -0.961", "O -0.355 0.722 -1.681", "H -4.602 0.759 0.837", "H -4.051 1.165 -1.946", "H -0.219 2.789 0.220", "H 1.891 -0.246 3.334", "H -0.199 -2.989 3.183", "H 2.765 -0.812 -0.411", "H -1.481 -1.889 -0.892", "H 2.477 0.538 2.068", "H -2.599 -1.341 -1.885", "H 2.733 -2.351 -0.763", "H -0.384 -0.042 -2.277", "H 0.352 -3.233 -1.024", "H -2.731 1.340 -2.751", "H 0.569 0.732 -1.281"], "intermediate 1": ["O -4.079 -0.159 0.749", "Zr -2.421 0.728 0.101", "O -3.572 1.553 -1.740", "O -2.617 2.485 1.016", "O -0.983 -0.172 1.134", "Zr 0.712 -1.167 0.962", "O 1.930 0.140 2.424", "O 0.645 -2.498 2.434", "O 0.027 -2.226 -0.644", "O 1.559 0.427 -0.331", "S 2.921 1.126 -0.548", "O 3.877 0.068 -0.937", "O 3.292 1.721 0.756", "O 2.743 2.132 -1.587", "O 2.842 -2.035 0.390", "O -2.112 -0.959 -1.426", "O -0.699 1.648 -1.143", "H -4.448 -1.043 0.627", "H -3.899 0.923 -2.404", "H -2.079 3.288 1.027", "H 2.527 0.802 1.979", "H 1.246 -2.828 3.115", "H 3.395 -2.355 1.120", "H -1.284 -1.509 -1.236", "H 2.445 -0.287 3.126", "H -2.100 -0.744 -2.371", "H 3.393 -1.385 -0.120", "H 0.183 1.245 -0.927", "H 0.505 -2.860 -1.196", "H -3.178 2.287 -2.239", "H -0.772 1.653 -2.110"], "saddle 2": ["O 0.028 0.735 -2.874", "Zr -0.367 1.666 -1.166", "O 0.591 3.375 -1.449", "O -2.239 2.798 -1.854", "O 0.889 0.499 -0.047", "Zr 0.605 -0.839 1.527", "O -0.191 0.625 2.719", "O -1.147 2.281 0.904", "O 2.410 -0.931 2.371", "O 1.384 -2.300 -0.118", "S 1.954 -2.051 -1.486", "O 3.030 -2.980 -1.785", "O 2.552 -0.627 -1.410", "O 0.884 -2.047 -2.487", "O -1.287 -1.452 0.968", "O -2.075 0.188 -0.851", "O 0.357 -2.777 2.798", "H 0.229 -0.221 -2.911", "H 0.475 4.308 -1.229", "H -3.061 2.340 -2.095", "H -2.156 3.565 -2.443", "H -2.095 2.448 1.024", "H 2.978 -1.583 2.801", "H -2.330 -0.301 -1.649", "H -0.315 -3.440 2.568", "H -0.846 1.702 1.673", "H -1.699 -2.326 0.980", "H 1.145 -3.266 3.083", "H -1.838 -0.513 -0.146", "H 0.331 1.113 3.374", "H 1.804 0.012 -0.789"], "intermediate 2": ["O -0.871 -2.586 -1.051", "Zr -1.869 -0.792 -1.009", "O -2.455 1.303 -0.316", "O -1.769 -0.283 -2.942", "O 0.077 0.128 -0.655", "Zr 1.673 -0.251 0.740", "O 2.806 0.818 -1.031", "O 3.492 -0.634 1.360", "O 0.557 -0.980 2.240", "O 1.368 1.762 1.306", "S 0.718 3.000 0.653", "O -0.731 2.930 0.925", "O 1.329 4.182 1.246", "O 0.985 2.885 -0.800", "O 1.594 -2.147 -0.418", "O -3.785 -1.261 -0.956", "O -1.884 -1.142 1.283", "H -1.238 -3.382 -0.639", "H -1.804 1.895 0.155", "H -0.981 -0.031 -3.443", "H 3.743 1.011 -0.864", "H 4.426 -0.710 1.126", "H 0.646 -2.423 -0.691", "H -4.613 -1.269 -0.460", "H 2.368 1.688 -1.187", "H 0.148 0.988 -1.109", "H 2.045 -2.930 -0.066", "H 0.809 -1.548 2.982", "H -0.991 -1.104 1.739", "H -3.323 1.445 0.093", "H -2.474 -0.561 1.787"], "saddle 3": ["O 0.485 0.358 -2.897", "Zr -0.954 0.838 -1.609", "O 0.023 2.949 -1.342", "O -2.034 1.608 0.236", "O 0.558 0.532 0.075", "Zr 0.303 -0.773 2.028", "O -1.648 -0.158 2.070", "O -0.335 -2.238 0.426", "O 1.119 0.759 2.981", "O 2.266 -1.481 1.263", "S 2.855 -1.709 -0.105", "O 4.283 -1.926 -0.033", "O 2.596 -0.392 -0.861", "O 2.116 -2.788 -0.766", "O 0.283 -2.142 3.453", "O -1.787 -0.997 -1.339", "O -2.288 1.693 -2.772", "H 1.350 -0.017 -2.668", "H 0.534 3.290 -2.094", "H -2.972 1.832 0.130", "H -1.961 0.950 1.010", "H 0.402 -2.657 -0.072", "H 1.610 1.561 2.761", "H -0.941 -1.827 -0.271", "H -2.380 -0.792 2.099", "H 0.807 1.413 0.404", "H 0.093 -3.088 3.504", "H -2.731 2.531 -2.954", "H -2.732 -1.110 -1.157", "H -0.548 3.678 -1.050", "H 1.627 0.101 -0.452"], "intermediate 3": ["O 0.469 0.136 -2.702", "Zr -1.044 0.845 -1.642", "O -0.244 3.009 -1.593", "O -2.101 1.527 0.227", "O 0.585 0.699 0.115", "Zr 0.340 -0.908 2.037", "O -1.601 -0.230 2.031", "O -0.334 -2.202 0.333", "O 1.131 0.600 3.048", "O 2.227 -1.476 1.150", "S 2.830 -1.693 -0.238", "O 4.225 -2.079 -0.088", "O 2.694 -0.388 -0.952", "O 2.018 -2.728 -0.909", "O 0.272 -2.303 3.431", "O -1.969 -0.918 -1.256", "O -2.265 1.581 -3.005", "H 1.323 -0.176 -2.347", "H 0.439 3.305 -0.968", "H -1.901 2.416 0.559", "H -1.947 0.872 1.000", "H 0.399 -2.552 -0.232", "H 1.617 1.410 2.847", "H -1.009 -1.785 -0.288", "H -2.332 -0.867 2.018", "H 0.724 1.555 0.556", "H -0.070 -3.208 3.388", "H -2.208 2.331 -3.613", "H -2.876 -0.963 -0.920", "H -0.864 3.750 -1.693", "H 1.472 0.439 -0.293"], "saddle 4": ["O 1.198 -3.318 1.497", "Zr 1.772 -1.796 0.320", "O 2.018 0.252 -0.645", "O 1.745 -0.458 2.163", "O -0.436 -1.088 0.409", "Zr -1.563 1.045 -1.454", "O 0.143 0.635 -2.463", "O -2.766 1.035 0.476", "O -2.236 -0.851 -1.607", "O -0.476 2.355 -0.220", "S 0.005 2.678 1.203", "O 0.085 4.124 1.331", "O -0.971 2.069 2.129", "O 1.337 2.042 1.351", "O -2.677 2.170 -2.605", "O 3.726 -2.133 0.394", "O 1.309 -2.433 -1.507", "H 0.292 -3.535 1.755", "H 1.878 1.021 -0.047", "H 1.233 -0.761 2.929", "H 1.528 0.503 2.020", "H -2.237 1.367 1.253", "H -3.135 -1.118 -1.363", "H -3.199 0.211 0.749", "H 0.177 0.047 -3.232", "H -1.124 -1.373 -0.238", "H -3.190 1.947 -3.395", "H 0.683 -2.049 -2.137", "H 4.399 -2.066 1.085", "H 1.369 0.387 -1.400", "H -0.885 -0.910 1.249"], "the products' complex": ["O 2.565 -3.817 1.388", "Zr 1.757 -2.149 0.717", "O -0.642 2.914 0.542", "O 2.424 -0.565 1.714", "O 2.730 -1.831 -0.977", "Zr -1.551 0.822 0.159", "O -2.016 -1.088 -0.344", "O -3.322 1.612 0.542", "O -1.962 1.635 -1.949", "O 2.487 0.725 -1.988", "S 1.276 1.489 -1.691", "O 0.378 0.636 -0.783", "O 1.575 2.730 -0.949", "O 0.499 1.775 -2.917", "O -0.969 0.362 2.054", "O -0.015 -2.680 -0.521", "O 0.056 -1.988 2.185", "H 3.061 -3.948 2.210", "H 0.214 3.063 0.060", "H 2.808 0.222 1.302", "H -1.141 1.776 -2.495", "H -3.891 2.250 0.091", "H -2.523 2.418 -2.057", "H -0.848 -2.089 -0.460", "H -2.897 -1.486 -0.353", "H 2.664 -0.969 -1.444", "H -0.647 0.994 2.713", "H -0.666 -2.634 2.126", "H 0.167 -2.810 -1.466", "H -1.197 3.694 0.387", "H -0.375 -1.063 2.207"], "saddle 5": ["O -0.368 3.316 1.711", "Zr -1.177 1.693 0.923", "O -1.247 0.495 2.799", "O -2.996 2.365 0.728", "O 0.821 0.793 0.850", "Zr 1.509 -1.212 0.628", "O 2.923 -0.253 -0.922", "O 1.362 -2.757 -0.565", "O -0.130 -1.645 1.831", "O -0.324 -0.344 -4.244", "S -0.325 -1.003 -2.934", "O 0.259 -2.362 -3.010", "O 0.510 -0.189 -1.957", "O -1.703 -1.061 -2.369", "O 3.004 -1.522 1.868", "O -1.871 -0.345 0.168", "O -0.638 1.996 -1.188", "H 0.525 3.501 2.036", "H -0.834 -0.417 2.628", "H -3.895 2.409 0.381", "H 2.286 -0.044 -1.646", "H 0.975 -2.762 -1.474", "H -0.311 -2.550 2.122", "H -1.436 -1.072 0.669", "H 3.374 0.576 -0.694", "H 1.517 1.463 0.755", "H 3.599 -2.287 1.872", "H -0.166 1.180 -1.574", "H -1.818 -0.595 -0.802", "H -2.107 0.353 3.229", "H -1.317 2.283 -1.820"], "intermediate 4": ["O -2.695 0.149 0.945", "Zr -1.244 1.500 0.476", "O -1.311 0.531 -1.613", "O -1.405 2.855 1.920", "O 0.154 0.282 1.065", "Zr 0.786 -1.530 0.492", "O -1.295 -2.111 1.392", "O 1.221 -2.588 2.173", "O -0.442 -1.884 -1.162", "O 1.831 -0.464 -1.259", "S 3.037 0.064 -0.513", "O 4.285 -0.301 -1.164", "O 2.875 -0.657 0.814", "O 2.912 1.520 -0.334", "O -2.556 2.934 -0.825", "O 2.001 -3.305 -0.465", "O 0.471 2.682 -0.538", "H -3.652 0.203 0.815", "H -0.760 0.942 -2.297", "H -1.613 3.794 2.014", "H -1.246 -2.258 2.350", "H 2.151 -2.730 2.403", "H -3.131 3.594 -0.406", "H 2.232 -3.245 -1.406", "H -1.932 -1.349 1.260", "H 2.804 -3.606 -0.010", "H -3.022 2.617 -1.615", "H 0.367 3.038 -1.434", "H -1.002 -0.437 -1.538", "H -1.188 -2.489 -1.040", "H 1.366 2.249 -0.497"], "saddle 6": ["O -3.207 1.497 1.680", "Zr -1.677 1.411 0.409", "O -2.460 -0.340 -0.891", "O -0.525 2.928 1.019", "O -0.556 -0.034 1.148", "Zr 0.719 -1.452 0.675", "O 2.112 -2.207 2.373", "O -0.208 -3.017 1.566", "O -0.242 -1.720 -1.110", "O 1.868 0.692 -1.169", "S 2.675 1.071 0.031", "O 4.108 1.025 -0.256", "O 2.347 0.003 1.071", "O 2.253 2.382 0.550", "O -3.107 2.628 -0.969", "O 2.395 -2.502 -0.554", "O -0.508 1.692 -1.553", "H -4.075 1.922 1.677", "H -2.881 -0.129 -1.738", "H 0.444 2.854 0.888", "H 3.043 -1.931 2.359", "H -1.096 -3.220 1.235", "H -4.069 2.543 -0.869", "H 2.428 -2.351 -1.512", "H 2.093 -3.147 2.616", "H 3.312 -2.453 -0.239", "H -2.936 2.736 -1.919", "H -0.863 1.232 -2.330", "H -0.139 -2.513 -1.654", "H -1.683 -0.952 -1.091", "H 0.433 1.353 -1.441"]}, "run_times": ["search by a learned potential (OrbMol-v2) plus a model of solvation (31 atoms): 1,171 s on 32 vCPUs (AMD EPYC).", "convergence of saddles, with the descents to their ends, by B3LYP-D4 in C-PCM water, in PySCF, 11 runs (31 atoms): 1,037 to 4,025 s each on 16 vCPUs (AMD EPYC, Intel Xeon).", "relaxation of the lowest candidates by B3LYP-D4 in C-PCM water, in PySCF, 11 runs (31 atoms): 246 to 1,580 s each on 16 vCPUs (AMD EPYC, Intel Xeon).", "search by a learned potential (OrbMol-v2) plus a model of solvation, 9 runs (13 to 31 atoms): 46 to 2,674 s each on 16 vCPUs (AMD EPYC, Intel Xeon).", "vibrations by B3LYP-D4 in C-PCM water, in PySCF, 15 runs (31 atoms): 1,493 to 4,213 s each on 32 vCPUs (AMD EPYC, Intel Xeon).", "def2-TZVPD single points in PySCF, in four functionals in SMD water, and in ωB97M-V also in C-PCM and a vacuum, 18 runs (31 atoms): 1,462 to 2,260 s each on 8 vCPUs (AMD EPYC, Intel Xeon).", "relaxation of the lowest candidates by B3LYP-D4 in C-PCM water, in PySCF, 3 runs (13 to 15 atoms): 150 to 233 s each on 8 vCPUs (AMD EPYC).", "vibrations by B3LYP-D4 in C-PCM water, in PySCF, 5 runs (13 to 16 atoms): 167 to 340 s each on 16 vCPUs (AMD EPYC, Intel Xeon).", "relaxation of the lowest candidates by B3LYP-D4 in C-PCM water, in PySCF, 4 runs (7 to 16 atoms): 51 to 240 s each on 4 vCPUs (AMD EPYC).", "def2-TZVPD single points in PySCF, in four functionals in SMD water, and in ωB97M-V also in C-PCM and a vacuum, 7 runs (7 to 16 atoms): 83 to 511 s each on 4 vCPUs (AMD EPYC).", "search by a learned potential (OrbMol-v2) plus a model of solvation, 2 runs (7 to 9 atoms): 141 to 228 s each on 4 vCPUs (AMD EPYC).", "vibrations by B3LYP-D4 in C-PCM water, in PySCF, 2 runs (7 to 9 atoms): 86 to 128 s each on 4 vCPUs (AMD EPYC)."]}